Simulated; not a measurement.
{"formula": "Nb3Br8", "space_group": "R-3m", "property": "the optical frequencies, with the atoms that move in each", "method": {"name": "lattice dynamics at Γ, starting from the crystal as relaxed in optB86b-vdW", "program": "VASP 6.6.1", "run_in": "optB86b-vdW", "as_run": ["VASP calculated the vibrations at Γ from displacements in optB86b-vdW, for the relaxed crystal."], "in_general": "The harmonic frequencies at the zone centre of the primitive cell are calculated in the ground state's own method and magnetic order, for a metal or an insulator. They leave out the longitudinal shift, anharmonicity and the rest of the zone, so they can't show that a crystal is stable. Against 15 or more crystals' measurements, r²SCAN's and HSE06's highest frequency was typically 2 or 3% off, more if soft. Our DFT code gives the force constants, or VASP the forces on displaced atoms, from which our own scripts take them. The scripts impose the crystal's symmetry and the acoustic sum rule, and find the modes."}, "notes": ["VASP calculated the vibrations at Γ from displacements in optB86b-vdW, for the relaxed crystal."], "structure": {"cell": {"a": 7.077, "c": 38.816}, "sites": [["Nb", "18h", 0.1349, 0.8651, 0.4157], ["Br", "6c", 0, 0, 0.2145], ["Br", "6c", 0, 0, 0.3647], ["Br", "18h", 0.1634, 0.8366, 0.9548], ["Br", "18h", 0.1666, 0.8334, 0.539]], "relaxed_in": "optB86b-vdW", "starting_structure": "a measured one from the Crystallography Open Database"}, "values": {"lowest_optical_vibration_at_Γ_in_cm⁻¹": 21, "highest_vibration_at_Γ_without_the_longitudinal_shift_in_cm⁻¹": 303}, "notes_on_the_results": {"notes": ["Optical vibrations at Γ in cm⁻¹, each with the element that has the largest share of its kinetic energy: 21 (×2, 67% Br), 46 (68% Br), 70 (×2, 98% Br), 71 (×2, 99% Br), 83 (×2, 91% Br), 87 (72% Br), 90 (×2, 89% Br), 91 (72% Br), 115 (×2, 85% Br), 118 (97% Br), 120 (×2, 86% Br), 120 (98% Br), 123 (99% Br), 127 (100% Br), 131 (×2, 89% Br), 131 (×2, 90% Br), 138 (94% Br), 139 (100% Br), 140 (100% Br), 141 (92% Br), 143 (×2, 93% Br), 144 (×2, 92% Br), 157 (×2, 89% Br), 158 (×2, 85% Br), 166 (96% Br), 168 (96% Br), 177 (×2, 95% Br), 178 (×2, 96% Br), 190 (85% Br), 197 (87% Br), 199 (×2, 63% Nb), 199 (×2, 62% Nb), 213 (71% Nb), 214 (72% Nb), 245 (×2, 78% Nb), 246 (×2, 77% Nb), 270 (79% Nb), 272 (81% Nb), 276 (×2, 68% Nb), 278 (×2, 68% Nb), 297 (60% Nb), 303 (60% Nb). In a polar crystal these are the transverse frequencies.", "Each element's frequency in cm⁻¹, if one of its atoms moved in every primitive cell, all in step, with the other atoms held, as a root mean square over sites and directions: Nb 217 and Br 147. The root mean square of all the frequencies at Γ, with the three acoustic ones as zero, is 169 cm⁻¹."]}, "run_times": {"this_calculation": ["VASP, optB86b-vdW forces in one displaced cell for Γ phonons, 16 runs (22 atoms, 196 k-points): 21 to 40 min each on 16 vCPUs, summing to 7.6 h."]}}